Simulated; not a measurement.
{"formula": "LuPdGa", "space_group": "Pnma", "property": "orbital make-up of the electronic states", "method": {"name": "r²SCAN, with Löwdin's projections of the states", "program": "our DFT code", "known_error": "In our tests on 61 crystals, our DFT code and VASP agreed within 0.05 eV on a centre and 1 point on a share nine times in ten, but another choice of orbitals often changes a share by 10 to 60% of itself, and typically moves a centre by 0.1 eV, or by 0.3 for an early metal's d and 0.7 for a metal's p."}, "notes": ["Our DFT code projects the states on free atoms' orbitals, made orthogonal by Löwdin's method, and our own script averages over energy, so counts and shares are approximate.", "A shell's centre is the mean energy of the middle 80% of its filled states, over all its element's atoms, and its marks are the means around their 10% and 90% points. Its count includes its share of the bonds, so a formally empty shell has one too.", "Energies are from the Fermi level, and states are counted down to −12 eV, or −17 for Lu 5d, Ga 4s and Ga 4p. A shell may have gaps between its marks, so its centre is a mean and needn't be a level. Weight in a distant band can pull a mark far out, and the centre too.", "Densities of states are of both spins, and are converged to about 5%, except beside narrow peaks and in dips. Those at the Fermi level are averaged over about 0.1 eV, so beside a steep edge they take in its tail.", "The rest of the states lies in shells that aren't named, such as most elements' outer s, or in no orbital, as between the atoms. Most metals' empty p shells aren't projected on, so their neighbours' counts and shares take in part of that weight.", "The d shell of Lu is wide enough to take in part of the neighbours' states, so its weight in the filled states and at the Fermi level can be too high.", "r²SCAN puts Lu's filled 4f levels too high, so their centre is too shallow.", "These states are calculated without spin–orbit coupling, which would split Lu 4f."], "caution": "The crystal's structure or ground state is in some doubt; see the notes after the results.", "structure": {"cell": {"a": 6.732, "b": 4.399, "c": 7.542}, "sites": [["Lu", "4c", 0.0129, 0.25, 0.2026], ["Pd", "4c", 0.2799, 0.25, 0.906], ["Ga", "4c", 0.1825, 0.25, 0.5774]], "relaxed_in": "r²SCAN", "starting_structure": "a calculated one from the Materials Project"}, "values": {"filled_shells": {"Lu 5d": {"electrons_per_atom": 2.0, "centre_eV": -2.77, "lower_mark_eV": -6.8, "upper_mark_eV": -0.4}, "Lu 4f": {"electrons_per_atom": 14.0, "centre_eV": -5.13, "lower_mark_eV": -5.2, "upper_mark_eV": -5.1}, "Pd 4d": {"electrons_per_atom": 9.2, "centre_eV": -3.68, "lower_mark_eV": -4.8, "upper_mark_eV": -2.5}, "Ga 4s": {"electrons_per_atom": 1.1, "centre_eV": -6.76, "lower_mark_eV": -8.4, "upper_mark_eV": -2.0}, "Ga 4p": {"electrons_per_atom": 2.4, "centre_eV": -2.68, "lower_mark_eV": -5.4, "upper_mark_eV": -0.4}}, "states_at_the_fermi_level_per_eV_per_atom": 0.5, "mean_states_per_eV_per_atom_in_ranges_from_the_fermi_level": {"−1.5 to 0 eV": 0.49, "−0.3 to 0 eV": 0.48, "0 to 0.3 eV": 0.48, "0 to 1.5 eV": 0.5}, "shares_at_the_fermi_level_percent": {"Ga 4p": 38, "Lu 5d": 38, "Pd 4d": 13, "Ga 4s": 3, "the rest": 8}, "states_at_the_fermi_level_per_eV_per_atom_of_its_element": {"Lu 5d": 0.57, "Lu 4f": 0.003, "Pd 4d": 0.19, "Ga 4s": 0.041, "Ga 4p": 0.57}}, "ground_state": {"method": "r²SCAN", "program": "our DFT code", "energy_above_hull_meV_per_atom": 0, "magnetic_order": "none"}, "notes_on_the_results": {"notes": ["Within 1.5 eV of the Fermi level the density of states, per eV and atom and averaged over about 0.1 eV, is highest (0.72) at +1.25 eV. Within 1.5 eV of the Fermi level it is lowest (0.31) at the lower end of that range.", "The remaining notes are on the crystal's structure and ground state.", "Learned potentials relaxed some other structures of this formula and put them higher, and DFT didn't calculate them, so one may still be lower."]}, "run_times": {"this_property": ["Our DFT code, r²SCAN single point with density of states (12 atoms, 240 k-points, 1,350-point k-mesh for the density of states): 47 s on 16 vCPUs (AMD EPYC)."]}}